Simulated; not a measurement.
{"formula": "Al3BN4", "space_group": "Cm", "property": "vacancy", "of": {"defect": "N vacancy", "charge": 0}, "method": {"name": "r²SCAN supercell, relaxed in a fixed cell", "program": "dft", "known_error": "In 25 pure metals the vacancy's energy was 0.3 eV from the measured one on average and up to 1.1 eV off, and five vacancies other than O's in compounds with a gap were 0.2 to 1.1 eV too low; no alloy or metallic compound was checked, and of magnetic compounds only two oxides, whose O vacancies were 0.3 and 0.9 eV too high."}, "notes": ["Only the neutral defect was calculated, though in a crystal with a gap a charged one may cost less.", "An element's sites are numbered in the order in which the structure lists them.", "The remaining notes are on the crystal's structure and ground state.", "The gap in r²SCAN is typically 20 to 30% too narrow, by our tests."], "values": {"formation_energy_with_its_atom_put_in_its_element_eV": null, "element_as": null, "change_of_net_moment_muB": null}, "structure": {"cell": {"a": 10.835, "b": 2.993, "c": 5.17, "beta": 117.64}, "sites": [["Al", "2a", 0, 0, 0], ["Al", "2a", 0.2391, 0, 0.5791], ["Al", "2a", 0.4838, 0, 0.4781], ["B", "2a", 0.7332, 0, 0.0493], ["N", "2a", 0.0495, 0, 0.3857], ["N", "2a", 0.2869, 0, 0.2625], ["N", "2a", 0.5668, 0, 0.8904], ["N", "2a", 0.7998, 0, 0.8281]], "relaxed_in": "r²SCAN", "starting_structure": "an ordered model of a disordered alloy, made by putting other elements into a structure from the Materials Project or the Crystallography Open Database and relaxing it with the learned potential PET-OMat"}, "ground_state": {"method": "r²SCAN", "program": "dft", "energy_above_hull_meV_per_atom": 259, "magnetic_order": "none"}, "notes_on_the_results": {"notes": ["Its energy isn't settled. Of the 46 atoms over 5.0 Å away, it moves 2 by more than the 0.5 Å that is allowed. The largest such move is N's 0.61 Å, so the supercell may be too small for it, or the crystal unstable. The crystal itself has a lower form, into which the defect lets it relax. With the atom put back, the supercell of 96 atoms relaxes to 12 meV per atom under the crystal, or 1.17 eV in all. There N has moved furthest, by 0.61 Å, and to within 0.1 Å the space group is P1. In a supercell of 96 atoms that repeats every 10.3 Å, the calculation gave 4.10 eV for the vacancy on N2, against N₂ molecules. The vacancy is set against the supercell relaxed without it, which lies 1.17 eV under the undistorted crystal. The cell's net moment changed by 1.00 μB. A lone vacancy's energy in this crystal may be very different, so nothing here counts as a value. A learned potential (PET-OMat) gave DFT its first guess."]}, "run_times": {"this_property": ["The learned potential PET-OMat, relaxations of a supercell with a vacancy (95 atoms, 4 defect positions): 3.5 min on 16 vCPUs (AMD EPYC).", "r²SCAN relaxation in a fixed cell, 23 runs (9 k-points): from 30 s (95 atoms, 9 steps) to 2.0 min (95 atoms, 17 steps) on 16 vCPUs, summing to 18 min.", "r²SCAN single point, 27 runs: from 23 s (95 atoms, 9 k-points, spin-polarised) to 73 s (95 atoms, 3×3×3 k-mesh, spin-polarised) on 16 vCPUs, summing to 15 min.", "r²SCAN single point, 2 runs (8 atoms): 4 s (108 k-points) and 5 s (324 k-points) on 4 vCPUs (AMD EPYC).", "Together these used 9.8 vCPU-hours.", "Its runs, timed or not, include those on the perfect crystal, but not any shared ones behind its element's energy."]}}